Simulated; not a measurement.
{"formula": "CaMnF6", "space_group": "Fm-3m", "property": "band gap and magnetic moments under pressure", "method": {"name": "r²SCAN+U (U = 1.7 eV on Mn), from cells of slightly less and more volume with the shape and atoms relaxed, at 0 K", "program": "dft", "known_error": "In our tests of r²SCAN on nine mostly stiff crystals without moments, the gap's dE/d ln V was on average 1.0 eV from the measured one and its dE/dP 7 meV per GPa, though a soft crystal's error per GPa can be many times that, and those tests say nothing of a magnet's slopes."}, "notes": ["The remaining notes are on the crystal's structure and ground state.", "In our tests on five chlorides and bromides, the gap in r²SCAN with a U was up to 1.5 eV too narrow. We have tested no fluoride, whose gap may be several eV too narrow.", "r²SCAN+U can choose the wrong magnetic order, or give one to a crystal that really has none."], "caution": "The crystal's structure or ground state is in some doubt; see the notes after the results.", "values": {"gap_slope_with_pressure_meV_per_GPa": 36.9, "gap_slope_with_log_volume_eV": -2.38, "least_direct_gap_slope_with_log_volume_eV": -2.38, "log_moment_slope_with_log_volume": 0.11, "hydrostatic_bulk_modulus_GPa": 64.4}, "structure": {"cell": {"a": 8.097}, "sites": [["Ca", "4a", 0, 0, 0], ["Mn", "4b", 0.5, 0.5, 0.5], ["F", "24e", 0.277, 0, 0]], "relaxed_in": "r²SCAN+U (U = 1.7 eV on Mn)", "starting_structure": "a calculated one from the Alexandria database"}, "ground_state": {"method": "r²SCAN+U", "program": "dft", "energy_above_hull_meV_per_atom": 12, "band_gap_eV": 3.86, "magnetic_order": "antiferromagnetic"}, "notes_on_the_results": {"notes": ["With 2% less and more volume (steps of 0.02 in ln V), and the shape and atoms relaxed, in the same magnetic order, the pressure changes by +1.36 and −1.22 GPa, which is a bulk modulus of 64.4 GPa.", "The r²SCAN+U gap changes by +49 meV when squeezed and by −46 meV when stretched, so dE/d ln V is −2.38 eV and dE/dP is 36.9 meV per GPa.", "The gap stays direct, so the least direct gap has nearly the same slope.", "The integral of the spin density's size, which is 0.41 μB per atom, changes by −0.23% when squeezed and by +0.22% when stretched, so d ln m/d ln V is 0.11.", "The remaining notes are on the crystal's structure and ground state.", "The crystal lies 12 meV per atom above another structure of this formula, one from the Materials Project in space group R-3."]}, "run_times": {"this_property": ["r²SCAN+U relaxation in a fixed cell, 5 runs (16 atoms, 150 k-points, spin-polarised): from 18 s (3 steps) to 21 s (1 step) on 16 vCPUs (Intel Xeon), summing to 97 s.", "r²SCAN+U single point with band energies, 3 runs (16 atoms, 150 k-points, spin-polarised): from 13 s (bands at 16 k-points) to 14 s (bands at 27 k-points) on 16 vCPUs (Intel Xeon), summing to 40 s.", "Together these used 37 vCPU-minutes."]}}